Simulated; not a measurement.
{"formula": "ScHf4Al", "space_group": "C2/m", "property": "plasma frequency and Fermi velocity", "method": {"name": "r²SCAN", "program": "The DFT code and BoltzTraP2 26.3.1", "known_error": "In our tests on 28 metals, its plasma frequencies missed the measured ones by 13% in the median and were mostly too high, most of all in the magnets Fe and FeSn, at 1.7 and 2.6 times the measured."}, "notes": ["BoltzTraP2 interpolated the bands from 1241 irreducible k-points. The sums over the Fermi surface are at 300 K, without spin–orbit coupling. The plasma frequency is Drude's, unscreened. All electrons are taken to have one mean free path λ, which isn't calculated. Correlations that make electrons heavier are left out."], "values": {"plasma_frequency_eV": 2.89, "rms_fermi_velocity_1e5_m_per_s": 3.08, "resistivity_times_mean_free_path_1e-16_ohm_m2": 19.3, "lowest_plasma_frequency_eV": 2.29, "highest_plasma_frequency_eV": 3.55, "resistivity_times_mean_free_path_along_best_axis_1e-16_ohm_m2": 13.4, "resistivity_times_mean_free_path_along_worst_axis_1e-16_ohm_m2": 27.4}, "structure": {"cell": {"a": 5.35, "b": 9.416, "c": 5.341, "beta": 108.68}, "sites": [["Sc", "2a", 0, 0, 0], ["Hf", "4g", 0, 0.3397, 0], ["Hf", "4h", 0, 0.1705, 0.5], ["Al", "2d", 0, 0.5, 0.5]], "relaxed_in": "r²SCAN", "starting_structure": "a calculated one from the Alexandria database"}, "ground_state": {"method": "r²SCAN", "program": "dft", "energy_above_hull_meV_per_atom": 98, "magnetic_order": "none"}, "notes_on_the_results": {"notes": ["The plasma frequency is 3.55 eV at 5° from [101], 2.69 along b and 2.29 at 5° from [10−1], with a root mean square of 2.89. On their own k-mesh, these sums have 0.71 states per eV and atom at the Fermi level.", "The resistivity times λ is 13.4 × 10⁻¹⁶ Ω m² at 7° from [101], 22.5 along b and 27.4 at 7° from [10−1], with a harmonic mean of 19.3."]}, "run_times": {"this_property": ["r²SCAN single point with band energies (6 atoms, 360 k-points, bands at 165 k-points): 38 s on 4 vCPUs (Intel Xeon).", "r²SCAN single point with band energies, 4 runs (6 atoms, 360 k-points): from 8 s (bands at 476 k-points) to 32 s (bands at 1,241 k-points) on 16 vCPUs, summing to 72 s.", "BoltzTraP2, band interpolation and Boltzmann transport, 3 runs (6 atoms, 6 bands): from 4 s (165 irreducible k-points) to 9 s (1,241 irreducible k-points) on 4 vCPUs (AMD EPYC), summing to 18 s.", "Together these used 23 vCPU-minutes."]}}